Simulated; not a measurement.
{"formula": "CaIrO3", "space_group": "Cmcm", "property": "the elastic constants, and the bulk, shear and Young's moduli", "method": {"name": "small strains, starting from the crystal as relaxed in revPBE", "program": "our DFT code", "run_in": "revPBE", "as_run": ["Our DFT code strained the relaxed crystal, in revPBE."], "in_general": "The cell is strained slightly along each independent direction, its atoms are relaxed, and the elastic constants are read from the stresses, in the ground state's own method and magnetic order. The moduli are Hill's means for a dense polycrystal at 0 K. They say how a perfect crystal gives at first, and nothing of when it yields or breaks. Our DFT code, VASP or ABINIT gives the forces and stresses, and our own scripts fit the constants to them. Outside our DFT code they also relax the atoms, and they correct VASP's stress for its cutoff.", "caveats": ["The ground state's runs didn't search the filling of the open d or f shell, so a state of lower energy, perhaps with a gap, may have been missed."]}, "notes": ["Our DFT code strained the relaxed crystal, in revPBE."], "structure": {"cell": {"a": 3.222, "b": 9.961, "c": 7.389}, "sites": [["Ca", "4c", 0, 0.25, 0.25], ["Ir", "4a", 0, 0, 0], ["O", "4c", 0, 0.9224, 0.25], ["O", "8f", 0, 0.3757, 0.5495]], "relaxed_in": "revPBE", "starting_structure": "a measured one from the Crystallography Open Database"}, "values": {"bulk_modulus_in_GPa": 148, "shear_modulus_in_GPa": 68, "Young's_modulus_in_GPa": 177}, "notes_on_the_results": {"notes": ["Elastic constants in GPa (atoms relaxed under strains of about 2%, x along a and y in the plane of a and b): C₁₁ = 354, C₁₂ = 77.9, C₁₃ = 56.1, C₂₂ = 210, C₂₃ = 102, C₃₃ = 310, C₄₄ = 50.9, C₅₅ = 45.2, C₆₆ = 59.6.", "A polycrystal, by Hill's mean: bulk modulus 148 GPa, shear modulus 68.1 GPa, Young's modulus 177 GPa, Poisson's ratio 0.30."]}, "run_times": {"this_calculation": ["Our DFT code, revPBE relaxation in a fixed cell for the elastic constants, 7 runs (20 atoms, 1,296 k-points, spin-polarised): from 3.6 min (3 steps) to 17 min (5 steps) on 16 vCPUs, summing to 84 min."]}}